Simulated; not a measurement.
{"formula": "SrIn2Se4", "space_group": "Fddd", "property": "self-trapping of a carrier as a small polaron", "of": {"carrier": "electron"}, "method": {"name": "r²SCAN+rVV10 supercell at one k-point, searched from several distortions in PBEsol, with the carrier's self-interaction avoided by taking its energy from an orbital of the distorted, neutral cell and its forces from a run with a twentieth of it, and corrected for the cell's size", "program": "VASP 6.6.1, with our DFT code for the permittivities, and pydefect 0.10.1 for the correction", "known_error": "In 34 cases in oxides and halides, of which only three were free holes, it agreed with measurement on whether a carrier traps itself."}, "notes": ["A starting distortion around a single atom was calculated for In, and for no other element.", "Only a few of the crystal's bonds and sites were distorted, so a trap elsewhere isn't ruled out.", "The remaining notes are on the crystal's structure and ground state.", "The gap in r²SCAN+rVV10 is typically 20 to 30% too narrow, by our tests."], "structure": {"origin_choice": 2, "cell": {"a": 13.551, "b": 21.907, "c": 21.977}, "sites": [["Sr", "8a", 0.125, 0.125, 0.125], ["Sr", "8b", 0.125, 0.125, 0.625], ["Sr", "16f", 0.125, 0.3722, 0.125], ["In", "32h", 0.0883, 0.0001, 0.9458], ["In", "32h", 0.1248, 0.2506, 0.4888], ["Se", "32h", 0.0014, 0.0901, 0.4999], ["Se", "32h", 0.0012, 0.3409, 0.2498], ["Se", "32h", 0.0094, 0.0014, 0.1577], ["Se", "32h", 0.0178, 0.2514, 0.5889]], "relaxed_in": "r²SCAN+rVV10", "starting_structure": "a calculated one from the Materials Project"}, "values": {"trapping_energy_eV": 0.0}, "ground_state": {"method": "r²SCAN+rVV10", "program": "our DFT code", "energy_above_hull_meV_per_atom": 0, "magnetic_order": "none"}, "notes_on_the_results": {"notes": ["The supercell has 56 atoms, and its images lie 12.9 Å apart. In that cell, at one mean-value k-point, away from Γ, VASP relaxed three starting distortions with PBEsol, and then with r²SCAN+rVV10 the lowest that stayed localised and the likeliest that didn't. In r²SCAN+rVV10, at that k-point, the undistorted cell's lowest empty orbital is 54% on Se and 43% on In, counting only what lies within spheres about the atoms, which would miss much of it if it is s-like.", "No self-trapped electron was found. Held on and around one In (one with 4 Se neighbours), it costs 0.26 eV more than a free electron at the conduction-band bottom, and is on the verge of spreading out. So the trapping energy is given as 0. A large polaron, wider than the cell, isn't ruled out."]}, "run_times": {"this_property": ["Our DFT code, r²SCAN single point, 2 runs (56 atoms): 53 s (2×2×2 k-mesh) and 74 s (3×3×3 k-mesh) on 4 vCPUs (Intel Xeon 6975P-C).", "Our DFT code, r²SCAN single point with band energies, 2 runs (56 atoms, 2×2×2 k-mesh): 3.6 min (bands at 14 k-points) and 6.0 min (bands at 12 k-points) on 4 vCPUs.", "Our DFT code, r²SCAN DFPT Γ-point phonons, permittivity and Born charges with their ground state (56 atoms, 16 k-points, further k-points of its own for the field's response): 14 min on 16 vCPUs (AMD EPYC).", "pydefect, finite-size charge corrections, 3 runs: 2 s each on 4 vCPUs (Intel Xeon), summing to 6 s."]}}